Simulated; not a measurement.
{"formula": "Mn(C8H12N2)(SO4)", "space_group": "Pmc2_1", "property": "a calculation that gave no result", "of": {"calculation": "magnetocrystalline anisotropy", "settings": {"functional": "r2SCAN", "self-consistent": false}}, "method": {"name": "magnetocrystalline anisotropy, for the crystal as relaxed in r²SCAN+rVV10", "program": "dft"}, "notes": ["The remaining notes are on the crystal's structure and ground state.", "Without a U, the gap in r²SCAN+rVV10 of a compound with moments on an open d shell can be several times too narrow.", "r²SCAN+rVV10 can choose the wrong magnetic order, or give one to a crystal that really has none."], "structure": {"cell": {"a": 10.991, "b": 4.852, "c": 9.663}, "sites": [["N", "4c", 0.3374, 0.0652, 0], ["H", "2a", 0, 0.1215, 0.3566], ["H", "2a", 0, 0.3897, 0.7108], ["H", "4c", 0.1951, 0.4271, 0.1248], ["H", "4c", 0.2122, 0.1989, 0.4053], ["H", "4c", 0.2405, 0.111, 0.8181], ["H", "4c", 0.326, -0.0134, 0.6012], ["H", "4c", 0.3607, 0.2685, 0.0009], ["Mn", "2b", 0.5, 0.1445, 0.4194], ["C", "2a", 0, 0.0424, 0.9333], ["C", "2a", 0, 0.451, 0.1319], ["C", "4c", 0.1107, 0.143, 0.9818], ["C", "4c", 0.1102, 0.349, 0.0825], ["C", "4c", 0.2253, 0.0223, 0.9209], ["O", "2b", 0.5, 0.1188, 0.7422], ["O", "2b", 0.5, 0.4709, 0.5696], ["O", "4c", 0.3911, 0.4503, 0.2855], ["S", "2b", 0.5, 0.4218, 0.7218]], "relaxed_in": "r²SCAN+rVV10", "starting_structure": "a measured one from the Crystallography Open Database"}, "ground_state": {"method": "r²SCAN+rVV10", "program": "dft", "energy_above_hull_meV_per_atom": 146, "magnetic_order": "antiferromagnetic"}, "notes_on_the_results": {"notes": ["The anisotropy is not settled, since the spins' response to spin–orbit coupling comes out unstable. An unstable response may be the method's fault, or the calculated collinear order may be no minimum."]}, "run_times": {"this_calculation": ["r²SCAN single point with force-theorem magnetic anisotropy, stopped by an error, 2 runs (112 atoms, 3×3×3 k-mesh, spin-polarised): 9.4 to 9.7 min each on 16 vCPUs (AMD EPYC).", "r²SCAN single point with force-theorem magnetic anisotropy, stopped by an error (112 atoms, 3×3×3 k-mesh, spin-polarised): 6.6 min on 32 vCPUs (AMD EPYC).", "Together these used 8.6 vCPU-hours."]}}